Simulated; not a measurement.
{"formula": "Nb2SiTe4", "space_group": "P2_1/c", "property": "effective masses", "method": {"name": "r²SCAN+rVV10 without spin–orbit coupling or phonons, as the bare bands' conductivity masses, averaged over each edge's carriers at 300 K", "program": "The DFT code and BoltzTraP2 26.3.1"}, "notes": ["The layers lie in the ab plane.", "A carrier's mass is the harmonic mean over directions.", "The distance to the next band is the least at one k-point, among the states within 0.1 eV of the edge.", "Spin–orbit coupling on its heavy atoms can change the masses markedly.", "Coordinates of k are in the reciprocal axes of the conventional cell."], "caution": "Some of these results are doubtful; see the notes after them.", "structure": {"cell": {"a": 6.36, "b": 7.924, "c": 15.003, "beta": 106.88}, "sites": [["Nb", "4e", 0.1466, 0.0367, 0.2497], ["Nb", "4e", 0.3536, 0.7124, 0.2501], ["Si", "4e", 0.2499, 0.1255, 0.7503], ["Te", "4e", 0.0631, 0.2347, 0.881], ["Te", "4e", 0.1156, 0.733, 0.8808], ["Te", "4e", 0.3845, 0.5176, 0.6188], ["Te", "4e", 0.4362, 0.017, 0.6193]], "relaxed_in": "r²SCAN+rVV10", "starting_structure": "a calculated one from the Materials Project"}, "values": {"electron_mass_mₑ": 0.45, "electron_masses_by_direction_mₑ": {"at 3° from a": 0.28, "along b": 0.39, "at 3° from the normal to the ab plane": 1.6}, "electron_mass_within_layers_mₑ": 0.33, "electron_density_of_states_mass_mₑ": 0.81, "effective_density_of_conduction_states_at_300_K_per_cm3": 1.8e+19, "conduction_bottom_at": "near k = (0, 0.25, 0)", "distance_to_the_next_conduction_band_eV": 0.08, "hole_mass_mₑ": 0.9, "hole_masses_by_direction_mₑ": {"along b": 0.56, "at 14° from a": 1.1, "at 14° from the normal to the ab plane": 1.5}, "hole_mass_within_layers_mₑ": 0.75, "hole_density_of_states_mass_mₑ": 1.5, "effective_density_of_valence_states_at_300_K_per_cm3": 4.8e+19, "valence_top_at": "near k = (0.11, 0, −0.1)", "distance_to_the_next_valence_band_eV": 0.12}, "ground_state": {"method": "r²SCAN+rVV10", "program": "dft", "energy_above_hull_meV_per_atom": 0, "magnetic_order": "none"}, "notes_on_the_results": {"notes": ["HSE06 puts the valence top at Γ, so the holes' masses may differ from these.", "The gap of these bands, 0.18 eV, is well under HSE06's with spin–orbit coupling, 0.35, so a light band's mass is probably too light.", "The remaining notes are on the crystal's structure and ground state.", "The ground state's band edges weren't searched for again with spin–orbit coupling, so its gap with that may be too wide.", "In r²SCAN+rVV10, a gap as narrow as this crystal's is often half the real one, or less."], "on_the_method": {"known_error": "These bands' gap is far from HSE06's, which our tests don't cover, and a light band's mass can then be off by a factor of two or more."}}, "run_times": {"this_property": ["r²SCAN+rVV10 single point with band energies, 7 runs (28 atoms, 36 k-points): from 14 s (bands at 2 k-points) to 2.2 min (bands at 249 k-points) on 16 vCPUs (AMD EPYC), summing to 9.7 min.", "BoltzTraP2, band interpolation and Boltzmann transport (28 atoms, 6 bands, 674 irreducible k-points): 9 s on 4 vCPUs (AMD EPYC).", "Together these used 2.6 vCPU-hours."]}}